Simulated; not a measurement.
{"formula": "SrIn8", "space_group": "I4/mmm", "property": "relaxed structure and formation energy", "method": {"name": "r²SCAN", "program": "dft", "known_error": "On alloys and other crystals with few anions or none in our tests, it missed measured formation enthalpies by 0.05 eV per atom and volumes by 1.5% on average. Its competing phases and elements may have used any of our builds. Put on one zero, their energies agreed within 0.13 meV per atom in nine of ten, but about one magnetic run in fifty ended in another state."}, "notes": ["A learned potential took the relaxation's first steps, and DFT finished it. No distortion of lower symmetry was looked for, except any that an order of spins or orbitals brings, so the crystal may be unstable against one.", "The hull is built from a list of measured and predicted phases of these elements, in the same method. Most of those were relaxed by a learned potential and then loosely by DFT, which in a few left the potential's cell as it was.", "The states at the Fermi level are averaged over about 0.1 eV.", "A label such as In1 counts that element's sites, in the structure's order.", "The formation energy is relative to fcc Sr (ferromagnetic in r²SCAN, unlike the real metal; the moments lower that metal by about 8 meV per Sr atom) and tetragonal In.", "Our list of phases has no other structure of this formula, so none was compared."], "values": {"formation_energy_eV_per_atom": -0.177, "energy_above_hull_meV_per_atom": 54, "cohesive_energy_eV_per_atom": 2.51, "band_gap_eV": 0.0, "states_at_fermi_level_per_eV_per_atom": 0.45, "unenhanced_sommerfeld_coefficient_mJ_per_K2_per_mol_of_atoms": 1.07, "density_g_per_cm3": 6.77, "volume_Å3_per_atom": 27.42, "magnetic_order": "none", "dimensions_of_bonding": 3, "is_polar": false, "nearest_neighbours_Å": {"In–In": 3.13, "Sr–In": 3.47}, "neighbours": {"Sr": "12 In (4 at 3.47 and 8 at 3.52 Å) [cuboctahedron]", "In1": "10 In at 3.17 to 3.60 Å and 2 Sr at 3.52 Å [cuboctahedron]", "In2": "11 In at 3.13 to 3.46 Å and 1 Sr at 3.47 Å [cuboctahedron]"}, "lowest_mixture_of_other_formulas": [{"formula": "SrIn6", "space_group": "P4/nbm", "share_of_atoms": 0.778, "formation_energy_eV_per_atom": -0.297, "structure_is_from": "Alexandria"}, {"formula": "In", "share_of_atoms": 0.222}], "energy_above_that_mixture_meV_per_atom": 54}, "structure": {"cell": {"a": 10.073, "c": 4.864}, "sites": [["Sr", "2a", 0, 0, 0], ["In", "8h", 0.3213, 0.3213, 0], ["In", "8i", 0.3446, 0, 0]], "relaxed_in": "r²SCAN", "before_relaxation": {"source": "a calculated one from the Alexandria database", "space_group": "I4/mmm", "cell": {"a": 10.279, "c": 4.785}, "sites": [["Sr", "2a", 0, 0, 0], ["In", "8h", 0.3238, 0.3238, 0], ["In", "8i", 0.3432, 0, 0]]}}, "notes_on_the_results": {"notes": ["The relaxed crystal is itself among the listed phases, one from Alexandria.", "No moments survive from a start with parallel spins."]}, "run_times": {"relaxation_and_ground_state": ["The learned potential PET-MAD, first guess at the structure, which DFT may not use (9 atoms): 9 s on 4 vCPUs (AMD EPYC).", "r²SCAN single point, 4 runs (9 atoms): from 7 s (160 k-points, light settings) to 23 s (360 k-points) on 4 vCPUs (Intel Xeon), summing to 57 s.", "r²SCAN relaxation (9 atoms, 160 k-points, 6 steps): 16 s on 4 vCPUs (Intel Xeon).", "r²SCAN relaxation (9 atoms, 360 k-points, 5 steps): 6 s on 16 vCPUs (AMD EPYC).", "r²SCAN single point with band energies (9 atoms, 180 k-points, bands at 129 k-points): 7 s on 16 vCPUs (AMD EPYC).", "Together these used 8.9 vCPU-minutes."]}}